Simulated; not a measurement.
{"formula": "Ba4LaTiNb3O15", "space_group": "P3m1", "property": "effective masses", "method": {"name": "r²SCAN without spin–orbit coupling or phonons, as the bare bands' conductivity masses, averaged over each edge's carriers at 300 K", "program": "The DFT code and BoltzTraP2 26.3.1", "known_error": "We have no test on bands as narrow as its holes', whose masses depend strongly on the functional, and whose real carriers often hop as small polarons, while in our tests the electrons' masses of 12 semiconductors were 8% off HSE06's."}, "notes": ["A carrier's mass is the harmonic mean over directions.", "The distance to the next band is the least at one k-point, among the states within 0.1 eV of the edge.", "Values are capped at 50 mₑ. A heavier mass is only rough, and the interpolation's noise can make it far too light.", "The remaining notes are on the crystal's structure and ground state.", "In a wide-gap oxide of Ti, V, Nb, Ta, Mo or W, the gap in r²SCAN is typically 0 to 15% below the measured edge of absorption, by our tests."], "caution": "The crystal's structure or ground state is in some doubt; see the notes after the results.", "values": {"electron_mass_mₑ": 1.9, "electron_masses_by_direction_mₑ": {"in the ab plane": 1.3, "along c": "over 50"}, "electron_density_of_states_mass_mₑ": 3.1, "effective_density_of_conduction_states_at_300_K_per_cm3": 1.4e+20, "conduction_bottom_at": "Γ", "distance_to_the_next_conduction_band_eV": 0.0, "hole_mass_mₑ": 4.9, "hole_masses_by_direction_mₑ": {"in the ab plane": 3.6, "along c": 17}, "hole_density_of_states_mass_mₑ": 7.7, "effective_density_of_valence_states_at_300_K_per_cm3": 5.3e+20, "valence_top_at": "A", "distance_to_the_next_valence_band_eV": 0.0}, "structure": {"cell": {"a": 5.74, "c": 11.68}, "sites": [["Ba", "1a", 0, 0, 0], ["Ba", "1a", 0, 0, 0.3691], ["Ba", "1b", "1/3", "2/3", 0.1486], ["Ba", "1c", "2/3", "1/3", 0.5771], ["La", "1b", "1/3", "2/3", 0.7879], ["Ti", "1a", 0, 0, 0.6806], ["Nb", "1b", "1/3", "2/3", 0.4761], ["Nb", "1c", "2/3", "1/3", 0.259], ["Nb", "1c", "2/3", "1/3", 0.8844], ["O", "3d", 0.1695, 0.8305, 0.5827], ["O", "3d", 0.4967, 0.5033, 0.9532], ["O", "3d", 0.4977, 0.5023, 0.3844], ["O", "3d", 0.8311, 0.1689, 0.1858], ["O", "3d", 0.8359, 0.1641, 0.7691]], "relaxed_in": "r²SCAN", "starting_structure": "a calculated one from the Materials Project"}, "ground_state": {"method": "r²SCAN", "program": "dft", "energy_above_hull_meV_per_atom": 15, "magnetic_order": "none"}, "notes_on_the_results": {"notes": ["Electrons, whose edge lies at Γ: 1.29 mₑ in the ab plane and 57 along c, with a harmonic mean of 1.92. Their density-of-states mass, with all bands and valleys, is 3.14 mₑ. At the edge's own wavevector, the next band lies 0.06 eV higher. Among the states within 0.1 eV of the edge, that vertical distance falls to zero.", "The remaining notes are on the crystal's structure and ground state.", "Learned potentials relaxed some other structures of this formula and put them higher, and DFT didn't calculate them, so one may still be lower."]}, "run_times": {"this_property": ["r²SCAN single point with band energies, 5 runs (24 atoms, 36 k-points): from 14 s (bands at 28 k-points) to 2.0 min (bands at 320 k-points) on 16 vCPUs (AMD EPYC), summing to 4.8 min.", "BoltzTraP2, band interpolation and Boltzmann transport (24 atoms, 10 bands, 334 irreducible k-points): 10 s on 4 vCPUs (AMD EPYC).", "Together these used 77 vCPU-minutes."]}}